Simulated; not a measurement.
{"formula": "Ba3MgRu2O9", "space_group": "P6_3/mmc", "property": "altermagnetism and spin splitting", "method": {"name": "r²SCAN", "program": "dft", "known_error": "Its classing of a given order agreed with a second analysis for all 137 antiferromagnets in our tests, so it is as sure as the calculated order and structure."}, "notes": ["The remaining notes are on the crystal's structure and ground state.", "r²SCAN can choose the wrong magnetic order, or give one to a crystal that really has none."], "caution": "The crystal's structure or ground state is in some doubt; see the notes after the results.", "structure": {"cell": {"a": 5.773, "c": 14.167}, "sites": [["Ba", "2b", 0, 0, 0.25], ["Ba", "4f", "1/3", "2/3", 0.0905], ["Mg", "2a", 0, 0, 0], ["Ru", "4f", "1/3", "2/3", 0.6536], ["O", "6h", 0.5165, 0.033, 0.25], ["O", "12k", 0.1717, 0.3434, 0.5833]], "relaxed_in": "r²SCAN", "starting_structure": "a calculated one from the Materials Project"}, "values": {"is_altermagnet": false, "largest_spin_moment_within_a_sphere_μB": 1.4, "best_other_order_less_best_altermagnet_meV_per_magnetic_atom": -27}, "ground_state": {"method": "r²SCAN", "program": "dft", "energy_above_hull_meV_per_atom": 0, "magnetic_order": "antiferromagnetic"}, "notes_on_the_results": {"notes": ["In the calculated order, spins are opposed in all of the Ru–Ru pairs at 2.73 Å. The real crystal's pattern can be another.", "It isn't an altermagnet, since an inversion takes one spin's atoms to the other's, which makes the two spins' bands the same at every k-point. Of the orders that were searched, the best altermagnet lies 27 meV per Ru higher. That compares the best order of each sort on the structure and k-points of the search's rougher runs, and so leaves out what each gains by relaxing.", "The remaining notes are on the crystal's structure and ground state.", "Against the structure on which the magnetic orders were first compared, the lowest one's relaxation strains the crystal by up to 1.8% and shifts atoms by up to 0.11 Å.", "Without a U, the gap in r²SCAN of a compound with moments on an open d shell can be several times too narrow.", "The ground state leaves out spin–orbit coupling, which is strong on Ru, and can change or remove the moments, and with them the order and any gap."]}}